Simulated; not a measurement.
{"formula": "PON", "space_group": "I2_12_12_1", "property": "large polarons", "method": {"name": "r²SCAN, by Fröhlich's model and Feynman's solution of it, from the band masses, the Born charges and the vibrations at Γ", "program": "dft", "known_error": "In our tests on six simple semiconductors and halides, the electrons' coupling lay within 20% of the value that follows from measurements in five (listed by Devreese, arXiv:cond-mat/0004497) and was half of it in CuCl (whose measured phonon we took from memory), and holes, edges of d or f bands and compounds of Pb, Bi or Po weren't tested."}, "notes": ["Masses are in electron masses, at the polar phonons' energy from each band edge, and α is the Fröhlich coupling. The model leaves out short-range forces, which can trap a carrier whatever its α.", "Here k is in the reciprocal vectors of the cell that is given.", "The remaining notes are on the crystal's structure and ground state.", "The gap in r²SCAN is typically 20 to 30% too narrow, by our tests."], "caution": "Some of these results are doubtful; see the notes after them.", "structure": {"cell": {"a": 4.449, "b": 4.777, "c": 7.024}, "sites": [["P", "4c", 0, 0.25, 0.1391], ["O", "4b", 0.25, 0.3749, 0], ["N", "4a", 0.144, 0, 0.25]], "relaxed_in": "r²SCAN", "starting_structure": "a calculated one from the Materials Project"}, "values": {"electron_frohlich_coupling": 1.54, "electron_polaron_binding_meV": 187, "electron_polaron_mass_m_e": 1.1, "hole_frohlich_coupling": 2.67, "hole_polaron_binding_meV": 328, "hole_polaron_mass_m_e": 4.4, "mean_longitudinal_polar_phonon_meV": 118}, "ground_state": {"method": "r²SCAN", "program": "dft", "energy_above_hull_meV_per_atom": 0, "magnetic_order": "none"}, "notes_on_the_results": {"notes": ["ε∞ is 3.04 and ε₀ is 5.97, and 1/ε∞ − 1/ε₀, as a mean over directions, is 0.162. The longitudinal polar modes that screen most lie between 72 and 177 meV.", "Electrons, at Γ: the conductivity mass is 0.82, and α uses ⟨√m⟩² = 0.76. Summed over the polar modes, α is 1.54, and with a mean phonon of 118 meV the length √(ħ/2mω) is 6.5 Å. The polaron is bound by 187 meV, and its mass is 1.1. Another valley at a point near k = (0, 0.49, 0), 0.09 eV further from the gap, is left out.", "Holes, at the zone-boundary point k = (0, 0, 1): the conductivity mass is 2.5, and α uses ⟨√m⟩² = 2.3. Summed over the polar modes, α is 2.67, and with a mean phonon of 118 meV the length √(ħ/2mω) is 3.8 Å. The polaron is bound by 328 meV, and its mass is 4.4. So heavy a carrier, with so short a length, may really be a small polaron, which this model doesn't describe.", "Each band within 0.12 eV of an edge is calculated out to 0.4 Å⁻¹ from it, and interpolated smoothly between the calculated directions. The conductivity mass is from the carriers' mean squared speed in those bands, by Boltzmann's weights. Their kT is set to two fifths of the phonons' energy, so that a parabolic band's current would be carried at that energy.", "For the coupling and the range of masses, a band is taken as a parabola in each direction, which understates α and the polaron's mass where it flattens further out. Where it doesn't reach the phonons' energy, the parabola is fitted where it comes nearest to that, and is rough. In the coupling, a split-off band counts by its Boltzmann factor at 300 K, or is left out if it's over 0.04 eV away and flat in some direction. A polaron's mass is the conductivity mass times the factor that Feynman's whole solution gives for the ellipsoid that best fits its band."]}, "run_times": {"this_property": ["r²SCAN DFPT Γ-point phonons, permittivity and Born charges with their ground state (6 atoms, 5×5×5 k-mesh, further k-points of its own for the field's response): 19 s on 4 vCPUs (AMD EPYC).", "r²SCAN single point with band energies, 5 runs (6 atoms, 5×5×5 k-mesh): from 5 s (bands at 7 k-points) to 7 s (bands at 56 k-points) on 4 vCPUs (AMD EPYC), summing to 29 s.", "Together these used 3.2 vCPU-minutes."]}}